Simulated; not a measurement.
{"formula": "CsBiHgTe3", "space_group": "Cmcm", "property": "orbital make-up of the electronic states", "method": {"name": "r²SCAN+rVV10, with Löwdin's projections of the states", "program": "our DFT code", "known_error": "In our tests on 61 crystals, our DFT code and VASP agreed within 0.05 eV on a centre and 1 point on a share nine times in ten, but another choice of orbitals often changes a share by 10 to 60% of itself, and typically moves a centre by 0.1 eV, or by 0.3 for an early metal's d and 0.7 for a metal's p."}, "notes": ["Our DFT code projects the states on free atoms' orbitals, made orthogonal by Löwdin's method, and our own script averages over energy, so counts and shares are approximate.", "A shell's centre is the mean energy of the middle 80% of its filled states, over all its element's atoms, and its marks are the means around their 10% and 90% points. Its count includes its share of the bonds, so a formally empty shell has one too.", "Energies are from the valence-band top, and states are counted down to −17 eV. A shell may have gaps between its marks, so its centre is a mean and needn't be a level. Weight in a distant band can pull a mark far out, and the centre too.", "The shares of the highest filled and the lowest empty state are means over any states that are degenerate with them. Those within 0.3 eV can differ, since a flatter band nearby can outweigh that state.", "The rest of the states lies in shells that aren't named, such as most elements' outer s, or in no orbital, as between the atoms. Most metals' empty p shells aren't projected on, so their neighbours' counts and shares take in part of that weight.", "The empty d shell of Cs isn't projected on, so the other atoms' shares take in part of that weight.", "The remaining notes are on the crystal's structure and ground state.", "The ground state's two gaps alone don't show whether spin–orbit coupling has inverted the bands.", "Without spin–orbit coupling, the gap in r²SCAN+rVV10 of a compound of Pb, Bi or Po can be far wider than the real one, as it is in PbTe and Bi₂Te₃.", "With spin–orbit coupling a gap in r²SCAN+rVV10 is usually too narrow, unless the bands are inverted, so it needn't be nearer the real one than the gap without."], "structure": {"cell": {"a": 4.577, "b": 16.435, "c": 11.883}, "sites": [["Cs", "4c", 0, 0.2509, 0.25], ["Bi", "4a", 0, 0, 0], ["Hg", "4c", 0, 0.5495, 0.25], ["Te", "4c", 0, 0.9383, 0.25], ["Te", "8f", 0, 0.3705, 0.5408]], "relaxed_in": "r²SCAN+rVV10", "starting_structure": "a calculated one, made by putting other elements into a structure from the Materials Project or the Crystallography Open Database and relaxing it with the learned potential PET-OMat"}, "values": {"filled_shells": {"Cs 5p": {"electrons_per_atom": 6.0, "centre_eV": -8.28, "lower_mark_eV": -8.5, "upper_mark_eV": -8.1}, "Bi 6s": {"electrons_per_atom": 2.0, "centre_eV": -10.42, "lower_mark_eV": -12.2, "upper_mark_eV": -4.4}, "Bi 6p": {"electrons_per_atom": 2.5, "centre_eV": null, "lower_mark_eV": null, "upper_mark_eV": -1.6}, "Hg 5d": {"electrons_per_atom": 10.0, "centre_eV": -6.53, "lower_mark_eV": -6.8, "upper_mark_eV": -6.1}, "Te 5s": {"electrons_per_atom": 1.9, "centre_eV": -10.24, "lower_mark_eV": -11.6, "upper_mark_eV": -7.0}, "Te 5p": {"electrons_per_atom": 4.7, "centre_eV": -1.49, "lower_mark_eV": -4.4, "upper_mark_eV": -0.4}}, "shares_within_0.3_eV_of_the_valence_band_top_percent": {"Te 5p": 88, "Bi 6s": 5, "Hg 5d": 2, "Bi 6p": 1, "the rest": 3}, "shares_within_0.3_eV_of_the_conduction_band_bottom_percent": {"Bi 6p": 57, "Te 5p": 12, "Te 5s": 4, "Hg 5d": 1, "the rest": 26}, "shares_of_the_highest_filled_state_percent": {"Te 5p": 87, "Bi 6s": 11, "Hg 5d": 1, "the rest": 1}, "shares_of_the_lowest_empty_state_percent": {"Bi 6p": 61, "Te 5p": 5, "Te 5s": 4, "Hg 5d": 1, "the rest": 29}}, "ground_state": {"method": "r²SCAN+rVV10", "program": "our DFT code", "energy_above_hull_meV_per_atom": 0, "magnetic_order": "none"}, "notes_on_the_results": {"notes": ["Part of Bi 6p lies far down, among the s bands, which pull its lower mark down to −9.2 eV, and can pull its centre too, which comes out at −3.29 eV, so neither is given as a value.", "The highest energy at which Cs 5p holds most of the states is −7.94 eV, and the next band begins 1.20 eV above that.", "These states are calculated without spin–orbit coupling, which would split Bi 6p, Cs 5p, Hg 5d and Te 5p, and could mix or swap the make-up of the band edges."]}, "run_times": {"this_property": ["Our DFT code, r²SCAN+rVV10 single point with density of states (12 atoms, 147 k-points, 845-point k-mesh for the density of states): 38 s on 16 vCPUs (AMD EPYC)."]}}